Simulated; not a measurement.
{"formula": "SrAl2SiS6", "space_group": "C2/c", "property": "surface energy and band edges", "of": {"face": "(1 3 1)", "termination": "Al2S2 (out of Al2SiS3), with 2 S at 0.54 Å, SiS (out of Al2SiS3) at 0.96 Å and Sr at 1.06 Å beneath it as cut"}, "method": {"name": "r²SCAN+rVV10 on a slab", "program": "dft"}, "notes": ["The cut isn't flat, but goes round some atoms.", "The cut breaks 5.1 Sr–S (2.96 to 3.29 Å) and 3.9 Al–S (2.27 Å) bonds per nm², besides 1.3 Sr–S (3.63 Å) contacts, for the two new faces together.", "The slab is bare and stoichiometric. A learned potential (PET-OMat) chose its cut and starting positions, from which r²SCAN+rVV10 relaxed it, with its middle held.", "The remaining notes are on the crystal's structure and ground state.", "The gap in r²SCAN+rVV10 is typically 20 to 30% too narrow, by our tests."], "caution": "Some of these results are doubtful; see the notes after them.", "values": {"surface_energy_J_per_m2": null, "ionisation_energy_eV": null, "electron_affinity_eV": null}, "structure": {"cell": {"a": 12.425, "b": 13.017, "c": 6.716, "beta": 115.27}, "sites": [["Sr", "4e", 0, 0.1463, 0.25], ["Al", "8f", 0.2349, 0.0854, 0.8668], ["Si", "4e", 0, 0.6962, 0.25], ["S", "8f", 0.0745, 0.3837, 0.0545], ["S", "8f", 0.1397, 0.2312, 0.6952], ["S", "8f", 0.1589, 0.0333, 0.0946]], "relaxed_in": "r²SCAN+rVV10", "starting_structure": "a calculated one from the Alexandria database", "slab": {"atoms": 80, "thickness_A": 12.6, "surface_cell": {"a": 9.51, "b": 16.45, "gamma": 95.2}}}, "ground_state": {"method": "r²SCAN+rVV10", "program": "dft", "energy_above_hull_meV_per_atom": 81, "magnetic_order": "none"}, "notes_on_the_results": {"notes": ["More than 3.5 Å below the face, neighbouring atoms move 1.1 Å against each other as the slab relaxes, so it may no longer be a piece of this crystal. So its figures are unreliable, and none is given as a value."], "on_the_method": {"known_error": "None applies, since it gives no value."}}, "run_times": {"this_property": ["The learned potential PET-OMat, first guess at the structure, which DFT may not use (20 atoms): 15 s on 4 vCPUs (AMD EPYC).", "The learned potential PET-OMat, screening and relaxations of candidate slabs, 3 runs (at most 128 atoms): from 84 s (1 face) to 8.7 min (14 faces) on 16 vCPUs (Intel Xeon), summing to 12 min.", "r²SCAN+rVV10 relaxation in a fixed cell, 6 runs (cell with vacuum): from 54 s (40 atoms, 6 k-points, 19 steps) to 96 s (80 atoms, 2 k-points, 8 steps) on 16 vCPUs (Intel Xeon), summing to 7.1 min.", "r²SCAN+rVV10 single point, 10 runs: from 7 s (20 atoms, 48 k-points) to 88 s (120 atoms, 6 k-points, cell with vacuum) on 16 vCPUs (Intel Xeon), summing to 7.4 min.", "r²SCAN+rVV10 single point (20 atoms, 3×3×3 k-mesh): 13 s on 4 vCPUs (Intel Xeon).", "r²SCAN+rVV10 single point with band energies, 2 runs (6 k-points, bands at 14 k-points, cell with vacuum): 1.9 min (100 atoms) and 5.6 min (120 atoms) on 16 vCPUs (Intel Xeon).", "r²SCAN+rVV10 single point with band energies, 2 runs (20 atoms, bands at 1 k-point): 11 s (12 k-points) and 14 s (18 k-points) on 4 vCPUs (Intel Xeon).", "HSE06 single point, 3 runs: from 14 s (20 atoms, 12 k-points) to 3.1 min (80 atoms, 2 k-points, cell with vacuum) on 16 vCPUs (Intel Xeon), summing to 4.6 min.", "Together these used 10 vCPU-hours.", "These runs were for 4 cuts of its faces together."]}}